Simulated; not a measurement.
{"material": "amorphous SiO₂/largely crystalline HfO₂ with an oxide layer of 50% Al and 50% Be, at 3.6×10¹⁴ cations/cm²", "family": "thinner and thicker dipole layers between amorphous silica and largely crystalline hafnia", "design": {"dopant": "Be", "codopant": "Al", "share": 50, "cations": 4}, "added_cations_1e14_per_cm2": {"Al": 1.81, "Be": 1.81}, "method": "Learned potentials made this structure. NEP89 quenched the two films, and PET-MAD relaxed them, and then, with every mass set to 25 u, melted the middle of the stack at 5000 K, held it at 3200 K for 4.5 ps, cooled it to 1400 K in 9 ps and then to 100 K, and relaxed it. r²SCAN at 500 eV (PAW, Γ point, dipole correction) then relaxed it for up to 12 steps, towards 0.12 eV/Å. Atoms tagged 0 stayed where the potentials put them, and those tagged 2 moved as one body. The undoped stacks' and crystalline oxides' values were calculated beforehand in the DFT code, with the same PAW files. A threshold shift is the vacuum step of a blank, which is the same stack with a layer of HfO₂, less this stack's. The blank's layer has as many cations as this one. What HSE06 adds to the blank is taken from a blank with eight. No cell was tested for whether bonds still join the silica to the hafnia.", "check_against_measurements": "At this dose the method failed its check. With La, Al and Y, mean shifts from the blank were 0.165 V off, where predicting no shift gives 0.166, though the three came out in the measured order. From the stack with no layer, which wasn't the check's zero, they were 0.05 V off. The measured values were interpolated or scaled from other doses, and the other elements and quantities are unchecked at this one. Measured with Al alone, in other stacks: +40 mV for each 10¹⁴/cm² (Suarez-Segovia et al., IEEE Electron Device Letters), and +0.12 V for 0.56 nm of its oxide (Zheng et al., IEEE Transactions on Electron Devices, 2022). No measured shift was compared for Be.", "limits": "There is no silicon channel, gate metal or fixed charge, and the layer was put at the interface by hand. The potentials have no explicit long-range electrostatics. PET-MAD's energies favour large dipoles more than r²SCAN's do, so it probably exaggerates differences between layers. The slab's free faces can set its gap. The melt's height is fixed by an assumed volume for each oxide, which the added thickness mostly repeats.", "note": "This is one small glass. Its step scatters from glass to glass by 0.6 to 1.2 V, depending on the layer, so only the mean of many is a prediction. A state's shares are as the DFT code divides it among the atoms, and another division would give other shares.", "zero_of_the_shifts": "The blank only adds HfO₂ to HfO₂, which should shift nothing, yet its vacuum step lies 0.21 ± 0.05 V from that of the stack with no layer, for an unknown cause. So the zero of these shifts is unsure by about that much, and those from the blank were mostly more negative than the measured ones.", "threshold_shift_of_all_cells_V": {"mean": 0.135, "standard_error": 0.071, "cells": 126, "mean_from_the_stack_with_no_layer": 0.341}, "r2SCAN": {"vacuum_step_hafnia_less_silica_eV": -1.459, "slab_gap_eV": 3.96, "highest_filled_state_shares": {"O": 0.94, "Si": 0.02, "Hf": 0.0, "Be": 0.03, "Al": 0.01}, "lowest_empty_state_shares": {"O": 0.4, "Si": 0.0, "Hf": 0.6, "Be": 0.0, "Al": 0.0}, "threshold_shift_V": 0.037, "largest_force_left_eV_per_angstrom": 0.062, "dopants": {"Al": {"effective_coordination_number": 4.56, "oxygen_bond_angstrom": 1.851, "share_of_its_oxygens_on_Si": 0.4, "share_of_its_oxygens_on_Hf": 0.5}, "Be": {"effective_coordination_number": 2.44, "oxygen_bond_angstrom": 1.474, "share_of_its_oxygens_on_Si": 0.4, "share_of_its_oxygens_on_Hf": 0.4}}, "Si_O_Si_bridges": 43, "oxygens_on_one_Si": 10, "O_O_bonds": 0}, "HSE06_on_that_structure": {"vacuum_step_hafnia_less_silica_eV": -1.594, "slab_gap_eV": 5.031}, "structure_from_the_learned_potentials": {"cell_angstrom": [10.5, 10.5, 27.0], "elements": "O Si Si Si O O O Si O O O O O O O Si O O Si Si O O Si O O Si O O Si O Si O Si O Si O O O Si O O O O O Si Si O O O Si O O O O Si O O Si O O O O O Si O Si O Si Si Si O O O O Hf O O O Hf Hf O Hf O Hf Hf O O Hf O O O O Hf O O O O Hf Hf O O O Hf O O Hf O O O O Hf O Hf Hf O O Hf Hf Hf O O O O O O O O O Hf O O Hf Hf Hf Hf O O O O Hf O O O O O O O Be O O Be Al Al", "tags": "000101011001010100111011011100010111100000010000100101010111101011000101121212111112222212121112122222221121222112121211212212111121221211222111111111111", "positions_angstrom": [[7.743, 0.365, 5.473], [9.655, 6.299, 8.092], [7.18, 1.645, 6.348], [8.114, 5.493, 10.596], [1.966, 5.513, 5.675], [2.74, 3.862, 9.609], [10.245, 7.582, 7.307], [1.648, 9.339, 10.194], [0.011, 9.182, 10.086], [6.762, 8.245, 5.278], [7.498, 1.3, 7.926], [0.808, 2.507, 10.778], [8.402, 5.485, 7.441], [8.933, 9.68, 12.147], [0.429, 5.288, 8.013], [1.795, 5.231, 13.389], [3.124, 0.401, 6.699], [3.268, 7.054, 7.437], [3.105, 7.692, 12.527], [3.193, 3.882, 11.142], [7.525, 4.246, 9.807], [9.973, 4.476, 5.721], [5.213, 5.973, 11.016], [4.384, 6.792, 12.109], [5.882, 6.712, 7.266], [7.935, 6.908, 15.166], [9.397, 0.982, 10.162], [7.634, 9.765, 9.85], [1.796, 0.036, 7.569], [5.55, 1.588, 6.148], [4.544, 6.226, 8.024], [2.373, 8.239, 11.166], [3.195, 3.532, 8.116], [9.119, 6.43, 9.657], [9.199, 4.552, 13.5], [0.265, 4.862, 13.685], [8.248, 5.289, 14.679], [1.057, 1.199, 8.464], [6.973, 10.341, 8.475], [4.412, 6.795, 5.139], [4.245, 4.676, 7.641], [9.366, 8.758, 5.287], [4.045, 2.17, 8.224], [3.069, 2.455, 11.967], [7.913, 9.271, 5.868], [8.308, 4.665, 6.044], [7.144, 5.593, 5.24], [2.264, 9.379, 8.615], [2.167, 4.878, 11.86], [2.872, 6.86, 5.859], [5.365, 10.351, 8.117], [4.668, 6.471, 9.584], [7.734, 9.245, 7.516], [2.014, 0.215, 10.99], [6.051, 6.814, 5.654], [9.532, 2.946, 8.751], [7.751, 3.126, 6.018], [9.103, 9.924, 10.608], [8.66, 6.916, 16.644], [2.055, 6.828, 13.442], [8.829, 4.988, 11.992], [1.903, 3.441, 7.104], [6.784, 6.297, 11.133], [0.908, 4.65, 6.581], [4.743, 4.402, 11.237], [1.671, 1.568, 11.795], [0.64, 10.018, 6.598], [0.274, 8.526, 6.107], [4.538, 0.976, 7.266], [0.04, 1.948, 9.463], [1.712, 7.989, 5.469], [6.721, 1.778, 10.386], [8.604, 7.924, 14.165], [2.22, 5.918, 20.04], [10.219, 2.614, 17.674], [10.193, 2.423, 19.833], [0.558, 10.244, 15.763], [2.22, 9.418, 20.043], [4.77, 2.545, 17.76], [4.502, 2.762, 14.422], [5.747, 2.301, 13.04], [10.143, 5.958, 17.572], [2.809, 4.382, 14.387], [3.686, 9.417, 21.44], [6.35, 0.674, 20.338], [7.466, 2.425, 20.041], [4.938, 5.923, 19.856], [6.35, 7.672, 20.338], [3.262, 9.192, 16.517], [4.981, 0.671, 21.813], [3.305, 2.752, 16.359], [7.796, 4.174, 21.857], [10.419, 9.476, 17.561], [6.354, 3.993, 17.996], [1.02, 4.147, 18.149], [7.463, 9.424, 20.043], [3.824, 4.43, 18.094], [3.686, 2.417, 21.44], [8.943, 2.422, 21.421], [10.235, 7.672, 21.788], [7.795, 0.675, 21.856], [10.191, 5.921, 19.833], [3.685, 5.917, 21.438], [4.938, 9.423, 19.857], [5.606, 4.256, 15.285], [4.554, 7.96, 15.342], [2.538, 7.667, 21.856], [0.767, 2.315, 15.969], [2.538, 4.167, 21.856], [4.981, 7.669, 21.813], [1.106, 0.667, 20.321], [0.923, 5.768, 16.146], [4.745, 9.623, 17.834], [1.106, 4.167, 20.318], [5.989, 1.984, 16.042], [2.538, 0.667, 21.861], [7.278, 3.715, 16.172], [8.943, 5.921, 21.421], [2.409, 0.729, 16.157], [0.659, 7.701, 18.184], [10.236, 4.169, 21.789], [8.999, 4.246, 17.373], [10.234, 0.672, 21.789], [4.981, 4.171, 21.814], [5.454, 7.627, 18.153], [4.939, 2.424, 19.857], [6.162, 0.65, 18.204], [8.626, 1.936, 16.47], [7.313, 0.292, 16.286], [3.79, 6.352, 16.474], [2.221, 2.416, 20.042], [2.527, 4.688, 16.482], [1.105, 7.668, 20.318], [8.942, 9.422, 21.421], [10.005, 1.378, 14.609], [7.465, 5.923, 20.041], [3.492, 0.999, 14.604], [8.418, 0.069, 14.565], [7.796, 7.672, 21.855], [6.35, 4.173, 20.339], [10.191, 9.422, 19.833], [3.579, 0.816, 17.898], [0.729, 0.733, 18.195], [8.541, 9.757, 17.407], [3.784, 8.631, 13.659], [5.776, 9.502, 16.057], [8.952, 3.009, 13.959], [8.616, 9.296, 13.564], [6.321, 7.045, 15.188], [0.84, 1.322, 13.15], [6.184, 2.091, 11.683], [4.693, 6.007, 18.028], [7.94, 2.598, 9.477]]}, "structure_after_r2SCAN": {"cell_angstrom": [10.5, 10.5, 27.0], "elements": "O Si Si Si O O O Si O O O O O O O Si O O Si Si O O Si O O Si O O Si O Si O Si O Si O O O Si O O O O O Si Si O O O Si O O O O Si O O Si O O O O O Si O Si O Si Si Si O O O O Hf O O O Hf Hf O Hf O Hf Hf O O Hf O O O O Hf O O O O Hf Hf O O O Hf O O Hf O O O O Hf O Hf Hf O O Hf Hf Hf O O O O O O O O O Hf O O Hf Hf Hf Hf O O O O Hf O O O O O O O Be O O Be Al Al", "tags": "000101011001010100111011011100010111100000010000100101010111101011000101121212111112222212121112122222221121222112121211212212111121221211222111111111111", "positions_angstrom": [[7.743, 0.365, 5.473], [9.655, 6.299, 8.092], [7.18, 1.645, 6.348], [8.17, 5.577, 10.609], [1.966, 5.513, 5.675], [2.753, 3.966, 9.578], [10.245, 7.582, 7.307], [1.65, 9.497, 10.187], [0.007, 9.359, 10.104], [6.762, 8.245, 5.278], [7.498, 1.3, 7.926], [0.745, 2.67, 10.617], [8.402, 5.485, 7.441], [8.961, 10.165, 12.115], [0.429, 5.288, 8.013], [1.862, 5.542, 13.294], [3.124, 0.401, 6.699], [3.268, 7.054, 7.437], [3.201, 7.969, 12.482], [3.154, 4.095, 11.11], [7.724, 4.182, 10.007], [9.973, 4.476, 5.721], [5.22, 6.121, 11.021], [4.474, 7.045, 12.088], [5.882, 6.712, 7.266], [8.1, 7.463, 15.097], [9.312, 1.168, 10.001], [7.658, 9.792, 9.849], [1.796, 0.036, 7.569], [5.55, 1.588, 6.148], [4.544, 6.226, 8.024], [2.44, 8.44, 11.126], [3.195, 3.532, 8.116], [9.125, 6.501, 9.625], [9.284, 4.986, 13.525], [0.368, 5.131, 13.708], [8.405, 5.854, 14.634], [1.057, 1.199, 8.464], [6.973, 10.341, 8.475], [4.412, 6.795, 5.139], [4.245, 4.676, 7.641], [9.366, 8.758, 5.287], [4.045, 2.17, 8.224], [2.999, 2.676, 11.909], [7.913, 9.271, 5.868], [8.308, 4.665, 6.044], [7.144, 5.593, 5.24], [2.264, 9.379, 8.615], [2.118, 5.138, 11.749], [2.872, 6.86, 5.859], [5.365, 10.351, 8.117], [4.643, 6.518, 9.576], [7.734, 9.245, 7.516], [1.984, 0.398, 10.969], [6.051, 6.814, 5.654], [9.5, 2.994, 8.498], [7.751, 3.126, 6.018], [9.103, 10.123, 10.566], [8.866, 7.527, 16.543], [2.116, 7.13, 13.362], [8.955, 5.352, 12.016], [1.903, 3.441, 7.104], [6.801, 6.362, 11.047], [0.908, 4.65, 6.581], [4.696, 4.585, 11.326], [1.617, 1.795, 11.683], [0.64, 10.018, 6.598], [0.274, 8.526, 6.107], [4.538, 0.976, 7.266], [0.016, 2.085, 9.294], [1.712, 7.989, 5.469], [6.647, 1.774, 10.246], [8.758, 8.421, 14.045], [2.322, 6.473, 19.889], [10.316, 3.153, 17.54], [10.295, 2.978, 19.683], [0.61, 10.755, 15.647], [2.322, 9.973, 19.892], [4.848, 3.056, 17.621], [4.637, 3.172, 14.236], [5.808, 2.418, 12.919], [10.31, 6.485, 17.43], [2.936, 4.752, 14.247], [3.788, 9.972, 21.29], [6.452, 1.229, 20.188], [7.568, 2.98, 19.89], [5.04, 6.478, 19.706], [6.452, 8.227, 20.188], [3.348, 9.645, 16.415], [5.083, 1.226, 21.662], [3.445, 3.241, 16.197], [7.898, 4.729, 21.706], [10.479, 9.995, 17.455], [6.338, 4.813, 17.735], [1.114, 4.689, 18.007], [7.565, 9.978, 19.893], [3.876, 4.895, 17.999], [3.788, 2.972, 21.29], [9.045, 2.977, 21.27], [10.337, 8.227, 21.637], [7.897, 1.23, 21.705], [10.293, 6.476, 19.683], [3.787, 6.472, 21.288], [5.04, 9.978, 19.706], [5.854, 4.691, 14.841], [4.688, 8.406, 15.27], [2.64, 8.222, 21.706], [0.865, 2.819, 15.848], [2.64, 4.722, 21.706], [5.083, 8.224, 21.663], [1.208, 1.222, 20.171], [1.108, 6.321, 16.019], [4.826, 10.106, 17.698], [1.208, 4.722, 20.168], [6.091, 2.542, 15.951], [2.64, 1.222, 21.711], [7.434, 4.232, 15.913], [9.045, 6.476, 21.27], [2.496, 1.222, 16.048], [0.78, 8.246, 18.05], [10.338, 4.724, 21.638], [9.117, 4.792, 17.178], [10.336, 1.227, 21.638], [5.083, 4.726, 21.664], [5.552, 8.117, 17.966], [5.041, 2.979, 19.707], [6.247, 1.18, 18.078], [8.716, 2.417, 16.445], [7.372, 0.815, 16.227], [4.033, 6.721, 16.288], [2.323, 2.971, 19.892], [2.663, 5.176, 16.356], [1.207, 8.223, 20.168], [9.044, 9.976, 21.27], [10.063, 1.815, 14.576], [7.567, 6.478, 19.891], [3.565, 1.431, 14.502], [8.465, 0.554, 14.508], [7.898, 8.227, 21.705], [6.452, 4.728, 20.189], [10.293, 9.977, 19.683], [3.682, 1.331, 17.757], [0.828, 1.262, 18.052], [8.605, 10.266, 17.317], [3.881, 8.959, 13.561], [5.855, 10.031, 15.928], [8.869, 3.515, 14.102], [8.678, 9.808, 13.526], [6.493, 7.562, 15.144], [0.768, 1.686, 13.042], [6.181, 2.095, 11.565], [5.021, 6.338, 17.826], [7.986, 2.557, 9.444]]}, "run_times": ["melt and quench of 2 cells with the learned potential PET-MAD, 64 runs (153 atoms): 2,022 to 5,559 s each on 4 vCPUs (AMD EPYC, Intel Xeon).", "r²SCAN relaxation, 128 runs (153 atoms): 87 to 717 s each on 16 vCPUs (AMD EPYC, Intel Xeon).", "HSE06 single point, 4 runs (153 atoms): 352 to 826 s each on 16 vCPUs (AMD EPYC, Intel Xeon)."]}